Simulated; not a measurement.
{"formula": "Am3TaO7", "space_group": "Cmcm", "property": "relaxed structure and formation energy", "method": {"name": "r²SCAN", "program": "dft", "known_error": "On compounds of Pa to Cm in our tests, with or without rVV10, it missed over 50 measured formation enthalpies by 0.07 to 0.08 eV per atom and 147 volumes by 2.2% on average."}, "notes": ["DFT took every step of the relaxation. No distortion of lower symmetry was looked for, except any that an order of spins or orbitals brings, so the crystal may be unstable against one.", "The values with spin–orbit coupling rest on a further run, with no atom moved and the spins started along c. All the others leave it out. With Pa to Cm we haven't tested the coupling's effect on the formation energy against measurement, and it can differ much between functionals and between programs.", "The hull is built from a list of measured and predicted phases of these elements, in the same method. Most of those were relaxed by a learned potential and then loosely by DFT, which in a few left the potential's cell as it was.", "In our tests the cohesive energies of 22 transition metals missed by 0.4 eV per atom on average, and a compound carries its elements' errors in proportion.", "In our tests the cohesive energies of Th to Cm missed by up to 1 eV per atom.", "The density takes Am's mass number as 243.", "A label such as Am1 counts that element's sites, in the structure's order.", "The formation energy is relative to distorted double hcp Am (antiferromagnetic in r²SCAN, unlike the real metal), bcc Ta and O₂ molecules.", "Nearly all the compounds of Am from which the hull is built are copies of like elements' compounds, so a missing competing phase is likelier than usual.", "A partly filled 5f shell has several states in r²SCAN, and a calculation can end in one that is up to 0.1 eV per atom above the lowest, with another gap and another ranking of the magnetic orders. In our tests against measurement, r²SCAN bound trivalent americium too weakly, by about 0.8 eV for each Am atom, and tetravalent by 0.4. So it can make americium divalent where it really isn't.", "The moments on americium are the spins alone, without the orbital moment. In trivalent americium, the usual kind, the orbital moment cancels the spin, so americium may really have no moment.", "Americium has no stable isotope, so this crystal is radioactive.", "Its two gaps alone don't show whether spin–orbit coupling has inverted the bands.", "r²SCAN can choose the wrong magnetic order, or give one to a crystal that really has none."], "structure": {"cell": {"a": 7.482, "b": 10.825, "c": 7.702}, "sites": [["Am", "4a", 0, 0, 0], ["Am", "8g", 0.2347, 0.2657, 0.25], ["Ta", "4b", 0, 0.5, 0], ["O", "4c", 0, 0.1326, 0.25], ["O", "4c", 0, 0.4463, 0.25], ["O", "4c", 0, 0.8709, 0.25], ["O", "16h", 0.1952, 0.3774, 0.5285]], "relaxed_in": "r²SCAN", "before_relaxation": {"source": "a guess, made by putting other elements into another crystal's structure, with its cell estimated from like compounds, by learned potentials and a fit to DFT's volumes", "space_group": "Cmcm", "cell": {"a": 7.576, "b": 10.785, "c": 7.646}, "sites": [["Am", "4a", 0, 0, 0], ["Am", "8g", 0.2327, 0.2676, 0.25], ["Ta", "4b", 0, 0.5, 0], ["O", "4c", 0, 0.1359, 0.25], ["O", "4c", 0, 0.4394, 0.25], ["O", "4c", 0, 0.8708, 0.25], ["O", "16h", 0.1932, 0.3767, 0.5308]]}}, "values": {"formation_energy_eV_per_atom": -3.294, "energy_above_hull_meV_per_atom": 0, "cohesive_energy_eV_per_atom": 6.45, "band_gap_eV": 0.23, "gap_is_direct": false, "least_direct_gap_eV": 0.25, "density_g_per_cm3": 10.88, "volume_Å3_per_atom": 14.18, "magnetic_order": "ferromagnetic", "kind_of_order_is_decided_in_this_method": true, "net_moment_μB_per_formula_unit": 18.0, "formation_energy_with_spin_orbit_eV_per_atom": -3.325, "band_gap_with_spin_orbit_eV": 0.17, "dimensions_of_bonding": 3, "is_polar": false, "nearest_neighbours_Å": {"Ta–O": 1.99, "Am–O": 2.27}, "neighbours": {"Am1": "8 O (2 at 2.38, 2 at 2.40 and 4 at 2.65 Å) [AmO₈ cube]", "Am2": "7 O at 2.27 to 2.63 Å", "Ta": "6 O (4 at 1.99 and 2 at 2.01 Å) [TaO₆ octahedron, angles 85 to 95°]", "O1 and O3": "4 Am at 2.27 to 2.40 Å", "O2": "2 Ta at 2.01 Å (146° apart) and 2 Am at 2.63 Å", "O4": "1 Ta at 1.99 Å and 3 Am (1 at 2.36, 1 at 2.48 and 1 at 2.65 Å)"}, "shortest_distances_of_other_pairs_Å": {"Am–Am": 3.51, "Am–Ta": 3.64, "Ta–Ta": 3.85}, "lowest_mixture_of_other_formulas": [{"formula": "Am6TaO12", "space_group": "R-3", "share_of_atoms": 0.576, "formation_energy_eV_per_atom": -3.277, "structure_is_by_analogy": true}, {"formula": "AmTaO4", "space_group": "P2_1/c", "share_of_atoms": 0.273, "formation_energy_eV_per_atom": -3.281, "structure_is_by_analogy": true}, {"formula": "Am3TaO6", "space_group": "P2_1/c", "share_of_atoms": 0.151, "formation_energy_eV_per_atom": -3.147, "structure_is_by_analogy": true}], "energy_above_that_mixture_meV_per_atom": -36}, "notes_on_the_results": {"notes": ["Through its 8 O, Am1 shares edges with 10 Am and 2 Ta. Through its 7 O, Am2 shares edges with 7 Am and 2 Ta, and corners with 1 Am and 2 Ta. Through its 6 O, Ta shares edges with 6 Am, and corners with 4 Am and 2 Ta (Ta–O–Ta 146°).", "Another structure of this formula, one built by analogy in space group Cmcm too but with its atoms arranged differently, lies 8 meV per atom above the crystal.", "The relaxed crystal is itself among the listed phases, one built by analogy with a form of Sm₃TaO₇.", "The band gap is indirect, from Γ to a point near k = (0, 0.58, 0). Both edges of the gap belong to the majority spin. The least direct gap within one spin lies at Γ. r²SCAN puts the filled 5f levels of americium too high and the empty ones too low, so the real gap may be much wider than r²SCAN's, as it was by 1.5 to 2 eV in our tests of three dioxides. Here k is in the reciprocal axes of the conventional cell."]}, "run_times": {"relaxation_and_ground_state": ["r²SCAN single point, 5 runs (22 atoms, spin-polarised): from 61 s to 2.2 min (both of those: 48 k-points, light settings) on 4 vCPUs (Intel Xeon), summing to 8.4 min.", "r²SCAN single point, 19 runs (spin-polarised): from 29 s (22 atoms, 48 k-points, light settings) to 2.2 min (44 atoms, 24 k-points, light settings) on 16 vCPUs (Intel Xeon), summing to 23 min.", "r²SCAN relaxation, 2 runs (spin-polarised): 3.1 min (22 atoms, 60 k-points, 7 steps) and 14 min (44 atoms, 64 k-points, 6 steps) on 16 vCPUs (Intel Xeon).", "r²SCAN single point with band energies, 3 runs (22 atoms, spin-polarised): from 24 s (128 k-points, bands at 12 k-points) to 1.8 min (128 k-points, bands at 76 k-points) on 16 vCPUs, summing to 3.0 min.", "r²SCAN+SOC single point with band energies, 2 runs (22 atoms, 48 k-points): 4.8 min (bands at 16 k-points) and 20 min (with a search for the band edges over many further k-points) on 16 vCPUs (Intel Xeon).", "Together these used 18 vCPU-hours."]}}